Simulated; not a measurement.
{"formula": "Ca3BiAs", "space_group": "Pmmn", "property": "electronic permittivity and Born charges", "method": {"name": "HSE06 perturbation theory, with the ions held, on the structure from r²SCAN+rVV10", "program": "dft", "known_error": "In our tests of HSE06 on 19 crystals without moments, the electronic permittivity was typically 2% from the measured one, and at worst 35% too low."}, "notes": ["The indices and the reflectance, at normal incidence, hold well below the gap and above the vibrations, and the polarisability is by Clausius and Mossotti's relation. A single permittivity is a mean over directions, and the single index and the reflectance follow from the mean electronic permittivity. The principal indices are listed lowest first, and the birefringence is their spread.", "Tensors have x along a and y in the plane of a and b, and a Born tensor is that of the atom at its site's listed position, with a row for each direction of the field. An element's sites are numbered in the structure's order.", "The structure's stability wasn't tested in HSE06.", "The values leave out spin–orbit coupling.", "The remaining notes are on the crystal's structure and ground state.", "Without spin–orbit coupling, the gap in r²SCAN+rVV10 of a compound of Pb, Bi or Po can be far wider than the real one, as it is in PbTe and Bi₂Te₃.", "With spin–orbit coupling a gap in r²SCAN+rVV10 is usually too narrow, so it needn't be nearer the real one than the gap without."], "caution": "Some of these results are doubtful; see the notes after them.", "values": {"electronic_permittivity": 9.0, "refractive_index": 3.0, "principal_refractive_indices": [2.949, 3.008, 3.043], "birefringence": 0.094, "reflectance_below_the_gap": 0.25, "electronic_polarisability_Å3_per_formula_unit": 26.3, "electronic_permittivity_tensor": [[8.7, 0, 0], [0, 9.05, 0], [0, 0, 9.26]], "born_charges_e": [{"site": "Ca1", "mean": 1.76, "tensor": [[1.26, 0, 0], [0, 2.33, 0], [0, 0, 1.68]]}, {"site": "Ca2", "mean": 2.26, "tensor": [[2.47, 0, 0], [0, 1.96, 0.32], [0, 0.22, 2.35]]}, {"site": "Bi", "mean": -2.91, "tensor": [[-3.23, 0, 0], [0, -2.83, 0], [0, 0, -2.67]]}, {"site": "As", "mean": -3.37, "tensor": [[-2.96, 0, 0], [0, -3.42, 0], [0, 0, -3.71]]}]}, "structure": {"origin_choice": 2, "cell": {"a": 4.583, "b": 7.231, "c": 9.14}, "sites": [["Ca", "2a", 0.25, 0.25, 0.0728], ["Ca", "4e", 0.25, 0.0098, 0.6611], ["Bi", "2b", 0.25, 0.75, 0.1514], ["As", "2a", 0.25, 0.25, 0.3951]], "relaxed_in": "r²SCAN+rVV10", "starting_structure": "a calculated one from the Alexandria database"}, "ground_state": {"method": "r²SCAN+rVV10", "program": "dft", "energy_above_hull_meV_per_atom": 0, "magnetic_order": "none"}, "notes_on_the_results": {"notes": ["Where the gap without exact exchange is narrow or closed, as it is here, HSE06's electronic permittivity can be far off."]}, "run_times": {"this_property": ["HSE06 single point (10 atoms, 45 k-points): 23 s on 16 vCPUs (AMD EPYC).", "HSE06 DFPT permittivity and Born charges with their ground state (10 atoms, 45 k-points, 360-point k-mesh for the field's response in a reduced basis, 1,120-point k-mesh for the sum of the electric susceptibility, 12-point k-mesh for the exact exchange in that response): 21 min on 32 vCPUs (AMD EPYC).", "Together these used 11 vCPU-hours."]}}